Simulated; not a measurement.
{"formula": "KAgMn2Br6", "space_group": "C2/c", "property": "Bader charges", "method": {"name": "r²SCAN+U+rVV10 (U = 1.7 eV on Mn), with Bader's analysis of the density", "program": "our DFT code", "known_error": "In our tests on over 100 crystals, our DFT code's and VASP's mean charges of an element differed by 0.01 e in the median, and by about 0.3 e at most, in perchlorates, where our DFT code's match a calculation with all the electrons."}, "notes": ["Sites are numbered by element in the order of the structure's list, and are given only where an element's atoms differ by 0.05 e or more.", "A Bader charge is not an oxidation state: in a salt it's usually smaller, and in an alloy it also counts how the atoms share the space.", "Our own script averages the atoms' charges, and gives any maximum of the density on a bond between two like atoms of a non-metal or metalloid to those atoms.", "The remaining notes are on the crystal's structure and ground state.", "In our tests on five chlorides and bromides, the gap in r²SCAN with a U was up to 1.5 eV too narrow.", "r²SCAN+U+rVV10 can choose the wrong magnetic order, or give one to a crystal that really has none."], "caution": "The crystal's structure or ground state is in some doubt; see the notes after the results.", "values": {"mean_charges_e": {"K": 0.84, "Ag": 0.5, "Mn": 1.32, "Br": -0.66}, "charges_of_unlike_sites_e": {"Br1": -0.68, "Br2": -0.62, "Br3": -0.69}, "mean_basin_volumes_Å3": {"K": 21.0, "Ag": 24.4, "Mn": 15.3, "Br": 39.7}}, "structure": {"cell": {"a": 14.282, "b": 12.227, "c": 7.75, "beta": 110.48}, "sites": [["K", "4e", 0, 0.1433, 0.25], ["Ag", "4e", 0, 0.7809, 0.25], ["Mn", "8f", 0.1886, 0.4349, 0.2274], ["Br", "8f", 0.1251, 0.0613, 0.6566], ["Br", "8f", 0.1401, 0.2559, 0.0649], ["Br", "8f", 0.121, 0.4117, 0.4932]], "relaxed_in": "r²SCAN+U+rVV10 (U = 1.7 eV on Mn)", "starting_structure": "a calculated one from the Alexandria database"}, "ground_state": {"method": "r²SCAN+U+rVV10", "program": "our DFT code", "energy_above_hull_meV_per_atom": 95, "magnetic_order": "antiferromagnetic"}, "notes_on_the_results": {"notes": ["The remaining notes are on the crystal's structure and ground state.", "The crystal's relaxation moved far from the starting structure."]}, "run_times": {"this_property": ["Our DFT code, r²SCAN+U+rVV10 single point with Bader charges (20 atoms, 75 k-points, spin-polarised): 2.7 min on 16 vCPUs (Intel Xeon)."]}}